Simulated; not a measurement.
{"formula": "LaNiPdGa", "space_group": "P-6m2", "property": "electric field gradients and quadrupole couplings", "method": {"name": "r²SCAN", "program": "our DFT code", "known_error": "In our tests on 74 crystals, 83 quadrupole couplings of various elements lay typically 10% from the measured ones, and within 25% four times in five, though small ones can be far off."}, "notes": ["The gradients are for atoms at rest. Vzz is the tensor's principal value of largest size. A coupling is the size of eQVzz/h, for the isotope's tabulated quadrupole moment Q (Stone, IAEA, INDC(NDS)-0833, 2021). A site's number counts its element's sites in the structure's order.", "The gradient at Pd is what is left of large parts that cancel. In our repeats of gradients over 0.3 × 10²¹ V/m² that passed our other checks, our DFT code's and VASP's sizes differed by over a quarter at 3 of 36 sites of Pd and 12 of 55 of Pt.", "The gradient at Ni is less sure than the known error says. In our repeats of gradients over 0.3 × 10²¹ V/m² that passed our other checks, our DFT code's and VASP's sizes differed by over a quarter at 17 of 48 sites of Ni and 12 of 44 of Ir, against 4% of all others."], "caution": "Some of these results are doubtful; see the notes after them.", "structure": {"cell": {"a": 4.299, "c": 9.751}, "sites": [["La", "1a", 0, 0, 0], ["La", "1d", "1/3", "2/3", 0.5], ["Ni", "2g", 0, 0, 0.298], ["Pd", "2h", "1/3", "2/3", 0.1895], ["Ga", "2i", "2/3", "1/3", 0.2633]], "relaxed_in": "r²SCAN", "starting_structure": "a calculated one from the Open Quantum Materials Database"}, "values": {"sites": {"La1": {"Vzz_1e21_V_per_m2": -7.25, "asymmetry": 0.0, "isotope": "139La", "quadrupole_coupling_size_MHz": 36.1, "highest_NQR_line_MHz": 7.73}, "La2": {"Vzz_1e21_V_per_m2": -12.0, "asymmetry": 0.0, "isotope": "139La", "quadrupole_coupling_size_MHz": 60.0, "highest_NQR_line_MHz": 12.9}, "Ni": {"Vzz_1e21_V_per_m2": 3.93, "asymmetry": 0.0, "isotope": "61Ni", "quadrupole_coupling_size_MHz": 15.4, "highest_NQR_line_MHz": 7.7}, "Pd": {"Vzz_1e21_V_per_m2": 11.3, "asymmetry": 0.0, "isotope": "105Pd", "quadrupole_coupling_size_MHz": 180, "highest_NQR_line_MHz": 53.9}, "Ga": {"Vzz_1e21_V_per_m2": 9.53, "asymmetry": 0.0, "Vzz_axis": "along c", "isotope": "69Ga", "quadrupole_coupling_size_MHz": 39.4, "highest_NQR_line_MHz": 19.7}}}, "ground_state": {"method": "r²SCAN", "program": "our DFT code", "energy_above_hull_meV_per_atom": 52, "magnetic_order": "none"}, "notes_on_the_results": {"notes": ["By Löwdin's projections, Ga's p orbital along the axis of Vzz holds 0.74 electrons, and the two across it 0.88 each on average. These counts move charge from anions to cations, so they compare only between sites with like neighbours, and to about 0.03 electron. In our tests an imbalance of under 0.2 electron followed the gradient poorly.", "At La1, La2, Ni and Pd, a coarser mesh of k-points may change the gradient by up to a quarter, or by 0.04 × 10²¹ V/m² where it is small."]}, "run_times": {"this_property": ["Our DFT code, r²SCAN single point with electric field gradients (8 atoms, 3,249 k-points): 40 s on 16 vCPUs (Intel Xeon).", "Our DFT code, r²SCAN single point with electric field gradients (8 atoms, 1,575 k-points): 90 s on 4 vCPUs (Intel Xeon).", "Our DFT code, r²SCAN single point (8 atoms, 720 k-points): 43 s on 4 vCPUs (Intel Xeon).", "Together these used 20 vCPU-minutes."]}}